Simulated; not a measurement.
{"formula": "Na5BiTe4", "space_group": "Immm", "property": "refractive index and optical absorption", "method": {"name": "r²SCAN+rVV10 by independent particles, moved to HSE06's gap, without excitons, local fields, phonons or spin–orbit coupling", "program": "dft", "known_error": "In our tests on 54 crystals with direct gaps over 1.2 eV, it missed the refractive index measured below the gap by 3% on average, while Abbe numbers were about a quarter too high, and absorption near the edge was often only half the measured."}, "notes": ["If p, d or f levels of Bi and Te form a band edge, spin–orbit coupling mixes them, which can brighten a weak or forbidden transition, though not one that parity forbids, and can shrink the spread between polarisations.", "The onsets share the error of HSE06's gap. In our tests on 56 compounds of Tl, Pb or Bi, HSE06 without spin–orbit coupling missed the measured gap by 0.5 eV on average, and was usually too wide.", "Coordinates of k are in the reciprocal axes of the conventional cell.", "The remaining notes are on the crystal's structure and ground state.", "Without spin–orbit coupling, the gap in r²SCAN+rVV10 of a compound of Pb, Bi or Po can be far wider than the real one, as it is in PbTe and Bi₂Te₃.", "With spin–orbit coupling a gap in r²SCAN+rVV10 is usually too narrow, so it needn't be nearer the real one than the gap without."], "caution": "Some of these results are doubtful; see the notes after them.", "values": {"refractive_index_at_long_wavelengths": 2.69, "electronic_permittivity": 7.24, "refractive_index_at_589_nm": 3.39, "refractive_index_at_589_nm_by_polarisation": {"along a": 3.56, "along b": 3.42, "along c": 3.18}, "birefringence_at_long_wavelengths": 0.135, "birefringence_at_589_nm": 0.381, "abbe_number": null, "onset_of_direct_absorption_at_1_per_μm_eV": 1.99, "onset_above_band_gap_eV": 0.53, "onset_of_direct_absorption_at_10_per_μm_eV": 2.41, "direct_absorption_at_589_nm_per_μm": 3.3, "efficiency_of_an_ideal_solar_cell_0.5_μm_thick_by_direct_absorption_percent": 15.5}, "structure": {"cell": {"a": 4.723, "b": 8.498, "c": 16.801}, "sites": [["Na", "2a", 0, 0, 0], ["Na", "8l", 0, 0.2271, 0.3226], ["Bi", "2d", 0.5, 0, 0.5], ["Te", "4h", 0, 0.2536, 0.5], ["Te", "4j", 0.5, 0, 0.3056]], "relaxed_in": "r²SCAN+rVV10", "starting_structure": "a calculated one from the Alexandria database"}, "ground_state": {"method": "r²SCAN+rVV10", "program": "dft", "energy_above_hull_meV_per_atom": 82, "magnetic_order": "none"}, "notes_on_the_results": {"notes": ["Every transition is moved up by 0.32 eV, which makes the least direct gap 1.84 eV, as in HSE06. The band gap in HSE06 is 1.46 eV, and without phonons nothing is absorbed between the two.", "The transition across r²SCAN+rVV10's least direct gap, at the zone-boundary point k = (0, 0.5, 0.5), is forbidden or nearly so: its Kane energy 2|p|²/m is under 0.01 eV. The first transition at that point whose mean Kane energy is 1 eV or more lies 0.16 eV higher.", "Some polarisation reaches 1 per μm at 1.97 eV, and at 2.42 eV all of them do, a spread of 0.45 eV. By axis, it is first reached at 2.28 eV along a, 1.97 eV along b and 2.42 eV along c.", "Up to 9 eV, the mean ε₂, smoothed by 0.1 eV, has peaks of 21 at 3.3 eV and 5.9 at 6.1 eV.", "Light of 589 nm lies above the direct gap, so the index there is the real part of a complex one, which we haven't tested and which can change fast with the wavelength. The mean index rises by 0.7477 from 656 to 486 nm, for an Abbe number of 3.2, which doesn't count, since the crystal absorbs at or near those wavelengths.", "Sunlight (AM1.5G) offers 30.6 mA/cm² above the band gap of 1.46 eV, of which a film 500 nm thick on a mirror, with no reflection at its front, absorbs 14.8 by direct transitions. With only the radiative loss of a perfect absorber with that gap, a film's efficiency would be 15.5%. With so indirect a gap a real film also absorbs with a phonon's help, as silicon does, and could be far more efficient.", "Spin–orbit coupling, which is left out, narrows the least direct gap by 0.46 eV, and may move the onsets by as much. The absorption at 589 nm could then be much stronger. A solar cell's efficiency could be far from this one."]}, "run_times": {"this_property": ["HSE06 single point with band energies (10 atoms, 48 k-points, bands at 3 k-points): 27 s on 16 vCPUs (Intel Xeon).", "r²SCAN+rVV10 single point with independent-particle optics (10 atoms, 48 k-points, 121 bands, k·p interpolation between the k-points): 2.1 min on 4 vCPUs (Intel Xeon).", "r²SCAN+rVV10 single point with independent-particle optics (10 atoms, 48 k-points, 1 k-point for the optics, 21 empty bands): 55 s on 4 vCPUs (Intel Xeon).", "Together these used 19 vCPU-minutes."]}}